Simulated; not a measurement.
{"series": "recombinative desorption, as the reaction changes (crystal: Si; face: (001)-2×1; cover of the other sites: H; site: neighbouring atoms of two dimers in one row)", "what_changes": "the reaction", "about": "These values are gathered from the members' own records, and the series may have further members that aren't given here. A pair of members is compared in the methods that have both. The methods disagree on it if two put it in opposite orders, each by more than any stated margin, and it's otherwise too close to tell if one is within that margin. Signs are counted likewise. A percentage is null where the mean size is within the margin. Agreement between methods doesn't show that they're right.", "quantities": [{"quantity": "the barrier from the lowest earlier minimum on the surface to the saddle, in eV", "methods_and_checks": [{"for": ["Br* + H* → HBr(g), at neighbouring atoms of two dimers in one row (Si–Br and Si–H)", "Cl* + H* → HCl(g), at neighbouring atoms of two dimers in one row (Si–Cl and Si–H)", "H* + H* → H₂(g), at neighbouring atoms of two dimers in one row (Si–H and Si–H)"], "about": "Plane-wave PAW DFT on slabs in the DFT code, with no zero-point terms. A learned potential proposed the structures, r²SCAN+rVV10 converged them, and any other method is a single point on those. This sort of step missed our check against measurements. Against 6 measured barriers to the desorption of H₂ from Si, Ge and diamond, and of HCl and HBr from Ge, with zero-point terms added and the lowest of our mechanisms for each, r²SCAN+rVV10 was off by 0.33 eV on average (15% of their mean size), and too high in 4. On the same structures the error was 0.34 eV (15%) in HSE06-D3(BJ), 0.43 eV (19%) in rev-vdW-DF2, 0.49 eV (21%) in RPBE. Of 8 differences over 0.3 eV between those cases, r²SCAN+rVV10 had the right sign in 8, and was off by 0.63 eV (39%) on average. Most of the references rest on desorption peaks with an assumed prefactor, and are uncertain by about 15%. The largest misses, on diamond, are each for one mechanism. RPBE has no dispersion term, so can put a state that dispersion binds, as it does a large adsorbed molecule, far too high. The methods' agreement is therefore also counted without it."}, {"for": ["CH₃* + H* → CH₄(g), at neighbouring atoms of two dimers in one row (Si–CH₃ and Si–H)"], "about": "Plane-wave PAW DFT on slabs in the DFT code, with no zero-point terms. A learned potential proposed the structures, r²SCAN+rVV10 converged them, and any other method is a single point on those. This sort of step missed our check against measurements. Against 6 measured barriers to the desorption of H₂ from Si, Ge and diamond, and of HCl and HBr from Ge, with zero-point terms added and the lowest of our mechanisms for each, r²SCAN+rVV10 was off by 0.33 eV on average (15% of their mean size), and too high in 4. On the same structures the error was 0.34 eV (15%) in HSE06-D3(BJ), 0.43 eV (19%) in rev-vdW-DF2, 0.49 eV (21%) in RPBE. Of 8 differences over 0.3 eV between those cases, r²SCAN+rVV10 had the right sign in 8, and was off by 0.63 eV (39%) on average. Most of the references rest on desorption peaks with an assumed prefactor, and are uncertain by about 15%. The largest misses, on diamond, are each for one mechanism. RPBE has no dispersion term, so can put a state that dispersion binds, as it does a large adsorbed molecule, far too high. The methods' agreement is therefore also counted without it. A value “on a cluster” is a hybrid's on the slab, corrected to the named method on a cluster that is cut from it, and so isn't independent of that hybrid's."}], "members": [{"member": "Br* + H* → HBr(g), at neighbouring atoms of two dimers in one row (Si–Br and Si–H)", "r²SCAN+rVV10": 2.91, "HSE06-D3(BJ)": 3.01, "rev-vdW-DF2": 2.71, "RPBE": 2.68}, {"member": "CH₃* + H* → CH₄(g), at neighbouring atoms of two dimers in one row (Si–CH₃ and Si–H)", "note": "Its own record lists a doubt.", "r²SCAN+rVV10": 3.09, "CCSD(T) on a cluster": 3.44, "HSE06-D3(BJ)": 3.09, "rev-vdW-DF2": 2.88, "RPBE": 2.92, "ωB97M-V": 3.44}, {"member": "Cl* + H* → HCl(g), at neighbouring atoms of two dimers in one row (Si–Cl and Si–H)", "note": "No path was found."}, {"member": "H* + H* → H₂(g), at neighbouring atoms of two dimers in one row (Si–H and Si–H)", "r²SCAN+rVV10": 2.33, "HSE06-D3(BJ)": 2.31, "rev-vdW-DF2": 2.08, "RPBE": 2.13, "ωB97M-V": 2.84}], "agreement": {"margin": 0.03, "all methods but RPBE and CCSD(T) on a cluster": {"on_each_member's_sign": {"agree": 3, "disagree": 0}, "on_each_pair's_order": {"agree": 3, "disagree": 0}}, "all methods": {"on_each_member's_sign": {"agree": 3, "disagree": 0}, "on_each_pair's_order": {"agree": 3, "disagree": 0}}, "HSE06-D3(BJ) against r²SCAN+rVV10": {"on_each_member's_sign": {"agree": 3, "disagree": 0}, "on_each_pair's_order": {"agree": 3, "disagree": 0}, "mean_difference": 0.0267, "mean_absolute_difference_as_percent_of_the_mean_size": 1.4, "mean_absolute_difference_in_changes_between_members_as_percent_of_their_mean_size": 15.8}, "rev-vdW-DF2 against r²SCAN+rVV10": {"on_each_member's_sign": {"agree": 3, "disagree": 0}, "on_each_pair's_order": {"agree": 3, "disagree": 0}, "mean_difference": -0.22, "mean_absolute_difference_as_percent_of_the_mean_size": 7.9, "mean_absolute_difference_in_changes_between_members_as_percent_of_their_mean_size": 6.6}, "ωB97M-V against r²SCAN+rVV10": {"on_each_member's_sign": {"agree": 2, "disagree": 0}, "on_each_pair's_order": {"agree": 1, "disagree": 0}, "mean_difference": 0.43, "mean_absolute_difference_as_percent_of_the_mean_size": 15.9, "mean_absolute_difference_in_changes_between_members_as_percent_of_their_mean_size": 21.1}, "RPBE against r²SCAN+rVV10": {"on_each_member's_sign": {"agree": 3, "disagree": 0}, "on_each_pair's_order": {"agree": 3, "disagree": 0}, "mean_difference": -0.2, "mean_absolute_difference_as_percent_of_the_mean_size": 7.2, "mean_absolute_difference_in_changes_between_members_as_percent_of_their_mean_size": 7.9}}}, {"quantity": "the largest rise on the whole way from the reactants to the products, any desorption included, in eV", "methods_and_checks": [{"for": ["Br* + H* → HBr(g), at neighbouring atoms of two dimers in one row (Si–Br and Si–H)", "Cl* + H* → HCl(g), at neighbouring atoms of two dimers in one row (Si–Cl and Si–H)", "H* + H* → H₂(g), at neighbouring atoms of two dimers in one row (Si–H and Si–H)"], "about": "Plane-wave PAW DFT on slabs in the DFT code, with no zero-point terms. A learned potential proposed the structures, r²SCAN+rVV10 converged them, and any other method is a single point on those. This sort of step missed our check against measurements. Against 6 measured barriers to the desorption of H₂ from Si, Ge and diamond, and of HCl and HBr from Ge, with zero-point terms added and the lowest of our mechanisms for each, r²SCAN+rVV10 was off by 0.33 eV on average (15% of their mean size), and too high in 4. On the same structures the error was 0.34 eV (15%) in HSE06-D3(BJ), 0.43 eV (19%) in rev-vdW-DF2, 0.49 eV (21%) in RPBE. Of 8 differences over 0.3 eV between those cases, r²SCAN+rVV10 had the right sign in 8, and was off by 0.63 eV (39%) on average. Most of the references rest on desorption peaks with an assumed prefactor, and are uncertain by about 15%. The largest misses, on diamond, are each for one mechanism. RPBE has no dispersion term, so can put a state that dispersion binds, as it does a large adsorbed molecule, far too high. The methods' agreement is therefore also counted without it."}, {"for": ["CH₃* + H* → CH₄(g), at neighbouring atoms of two dimers in one row (Si–CH₃ and Si–H)"], "about": "Plane-wave PAW DFT on slabs in the DFT code, with no zero-point terms. A learned potential proposed the structures, r²SCAN+rVV10 converged them, and any other method is a single point on those. This sort of step missed our check against measurements. Against 6 measured barriers to the desorption of H₂ from Si, Ge and diamond, and of HCl and HBr from Ge, with zero-point terms added and the lowest of our mechanisms for each, r²SCAN+rVV10 was off by 0.33 eV on average (15% of their mean size), and too high in 4. On the same structures the error was 0.34 eV (15%) in HSE06-D3(BJ), 0.43 eV (19%) in rev-vdW-DF2, 0.49 eV (21%) in RPBE. Of 8 differences over 0.3 eV between those cases, r²SCAN+rVV10 had the right sign in 8, and was off by 0.63 eV (39%) on average. Most of the references rest on desorption peaks with an assumed prefactor, and are uncertain by about 15%. The largest misses, on diamond, are each for one mechanism. RPBE has no dispersion term, so can put a state that dispersion binds, as it does a large adsorbed molecule, far too high. The methods' agreement is therefore also counted without it. A value “on a cluster” is a hybrid's on the slab, corrected to the named method on a cluster that is cut from it, and so isn't independent of that hybrid's."}], "members": [{"member": "Br* + H* → HBr(g), at neighbouring atoms of two dimers in one row (Si–Br and Si–H)", "r²SCAN+rVV10": 3.23, "HSE06-D3(BJ)": 3.27, "rev-vdW-DF2": 3.17, "RPBE": 2.79}, {"member": "CH₃* + H* → CH₄(g), at neighbouring atoms of two dimers in one row (Si–CH₃ and Si–H)", "note": "Its own record lists a doubt.", "r²SCAN+rVV10": 3.09, "CCSD(T) on a cluster": 3.44, "HSE06-D3(BJ)": 3.09, "rev-vdW-DF2": 2.88, "RPBE": 2.92, "ωB97M-V": 3.44}, {"member": "Cl* + H* → HCl(g), at neighbouring atoms of two dimers in one row (Si–Cl and Si–H)", "note": "No path was found."}, {"member": "H* + H* → H₂(g), at neighbouring atoms of two dimers in one row (Si–H and Si–H)", "r²SCAN+rVV10": 2.33, "HSE06-D3(BJ)": 2.33, "rev-vdW-DF2": 2.24, "RPBE": 2.13, "ωB97M-V": 2.84}], "agreement": {"margin": 0.03, "all methods but RPBE and CCSD(T) on a cluster": {"on_each_member's_sign": {"agree": 3, "disagree": 0}, "on_each_pair's_order": {"agree": 3, "disagree": 0}}, "all methods": {"on_each_member's_sign": {"agree": 3, "disagree": 0}, "on_each_pair's_order": {"agree": 2, "disagree": 1}}, "HSE06-D3(BJ) against r²SCAN+rVV10": {"on_each_member's_sign": {"agree": 3, "disagree": 0}, "on_each_pair's_order": {"agree": 3, "disagree": 0}, "mean_difference": 0.0133, "mean_absolute_difference_as_percent_of_the_mean_size": 0.5, "mean_absolute_difference_in_changes_between_members_as_percent_of_their_mean_size": 4.4}, "rev-vdW-DF2 against r²SCAN+rVV10": {"on_each_member's_sign": {"agree": 3, "disagree": 0}, "on_each_pair's_order": {"agree": 3, "disagree": 0}, "mean_difference": -0.12, "mean_absolute_difference_as_percent_of_the_mean_size": 4.2, "mean_absolute_difference_in_changes_between_members_as_percent_of_their_mean_size": 16.7}, "ωB97M-V against r²SCAN+rVV10": {"on_each_member's_sign": {"agree": 2, "disagree": 0}, "on_each_pair's_order": {"agree": 1, "disagree": 0}, "mean_difference": 0.43, "mean_absolute_difference_as_percent_of_the_mean_size": 15.9, "mean_absolute_difference_in_changes_between_members_as_percent_of_their_mean_size": 21.1}, "RPBE against r²SCAN+rVV10": {"on_each_member's_sign": {"agree": 3, "disagree": 0}, "on_each_pair's_order": {"agree": 2, "disagree": 1}, "mean_difference": -0.27, "mean_absolute_difference_as_percent_of_the_mean_size": 9.4, "mean_absolute_difference_in_changes_between_members_as_percent_of_their_mean_size": 30.0}}}, {"quantity": "the reaction energy, in eV", "methods_and_checks": [{"for": ["Br* + H* → HBr(g), at neighbouring atoms of two dimers in one row (Si–Br and Si–H)", "Cl* + H* → HCl(g), at neighbouring atoms of two dimers in one row (Si–Cl and Si–H)", "H* + H* → H₂(g), at neighbouring atoms of two dimers in one row (Si–H and Si–H)"], "about": "Plane-wave PAW DFT on slabs in the DFT code, with no zero-point terms. A learned potential proposed the structures, r²SCAN+rVV10 converged them, and any other method is a single point on those. This sort of step missed our check against measurements. Against 6 measured barriers to the desorption of H₂ from Si, Ge and diamond, and of HCl and HBr from Ge, with zero-point terms added and the lowest of our mechanisms for each, r²SCAN+rVV10 was off by 0.33 eV on average (15% of their mean size), and too high in 4. On the same structures the error was 0.34 eV (15%) in HSE06-D3(BJ), 0.43 eV (19%) in rev-vdW-DF2, 0.49 eV (21%) in RPBE. Of 8 differences over 0.3 eV between those cases, r²SCAN+rVV10 had the right sign in 8, and was off by 0.63 eV (39%) on average. Most of the references rest on desorption peaks with an assumed prefactor, and are uncertain by about 15%. The largest misses, on diamond, are each for one mechanism. RPBE has no dispersion term, so can put a state that dispersion binds, as it does a large adsorbed molecule, far too high. The methods' agreement is therefore also counted without it."}, {"for": ["CH₃* + H* → CH₄(g), at neighbouring atoms of two dimers in one row (Si–CH₃ and Si–H)"], "about": "Plane-wave PAW DFT on slabs in the DFT code, with no zero-point terms. A learned potential proposed the structures, r²SCAN+rVV10 converged them, and any other method is a single point on those. This sort of step missed our check against measurements. Against 6 measured barriers to the desorption of H₂ from Si, Ge and diamond, and of HCl and HBr from Ge, with zero-point terms added and the lowest of our mechanisms for each, r²SCAN+rVV10 was off by 0.33 eV on average (15% of their mean size), and too high in 4. On the same structures the error was 0.34 eV (15%) in HSE06-D3(BJ), 0.43 eV (19%) in rev-vdW-DF2, 0.49 eV (21%) in RPBE. Of 8 differences over 0.3 eV between those cases, r²SCAN+rVV10 had the right sign in 8, and was off by 0.63 eV (39%) on average. Most of the references rest on desorption peaks with an assumed prefactor, and are uncertain by about 15%. The largest misses, on diamond, are each for one mechanism. RPBE has no dispersion term, so can put a state that dispersion binds, as it does a large adsorbed molecule, far too high. The methods' agreement is therefore also counted without it. A value “on a cluster” is a hybrid's on the slab, corrected to the named method on a cluster that is cut from it, and so isn't independent of that hybrid's."}], "members": [{"member": "Br* + H* → HBr(g), at neighbouring atoms of two dimers in one row (Si–Br and Si–H)", "r²SCAN+rVV10": 3.23, "HSE06-D3(BJ)": 3.27, "rev-vdW-DF2": 3.17, "RPBE": 2.79}, {"member": "CH₃* + H* → CH₄(g), at neighbouring atoms of two dimers in one row (Si–CH₃ and Si–H)", "note": "Its own record lists a doubt.", "r²SCAN+rVV10": 2.08, "HSE06-D3(BJ)": 2.1, "rev-vdW-DF2": 2.06, "RPBE": 1.7, "ωB97M-V": 2.48}, {"member": "Cl* + H* → HCl(g), at neighbouring atoms of two dimers in one row (Si–Cl and Si–H)", "r²SCAN+rVV10": 3.16, "HSE06-D3(BJ)": 3.15, "rev-vdW-DF2": 3.1, "RPBE": 2.75, "ωB97M-V": 3.51}, {"member": "H* + H* → H₂(g), at neighbouring atoms of two dimers in one row (Si–H and Si–H)", "r²SCAN+rVV10": 2.31, "HSE06-D3(BJ)": 2.33, "rev-vdW-DF2": 2.24, "RPBE": 2.09, "ωB97M-V": 2.71}], "agreement": {"margin": 0.03, "all methods but RPBE": {"on_each_member's_sign": {"agree": 4, "disagree": 0}, "on_each_pair's_order": {"agree": 6, "disagree": 0}}, "all methods": {"on_each_member's_sign": {"agree": 4, "disagree": 0}, "on_each_pair's_order": {"agree": 6, "disagree": 0}}, "HSE06-D3(BJ) against r²SCAN+rVV10": {"on_each_member's_sign": {"agree": 4, "disagree": 0}, "on_each_pair's_order": {"agree": 6, "disagree": 0}, "mean_difference": 0.0175, "mean_absolute_difference_as_percent_of_the_mean_size": 0.8, "mean_absolute_difference_in_changes_between_members_as_percent_of_their_mean_size": 3.5}, "rev-vdW-DF2 against r²SCAN+rVV10": {"on_each_member's_sign": {"agree": 4, "disagree": 0}, "on_each_pair's_order": {"agree": 6, "disagree": 0}, "mean_difference": -0.0525, "mean_absolute_difference_as_percent_of_the_mean_size": 1.9, "mean_absolute_difference_in_changes_between_members_as_percent_of_their_mean_size": 3.5}, "ωB97M-V against r²SCAN+rVV10": {"on_each_member's_sign": {"agree": 3, "disagree": 0}, "on_each_pair's_order": {"agree": 3, "disagree": 0}, "mean_difference": 0.383, "mean_absolute_difference_as_percent_of_the_mean_size": 15.2, "mean_absolute_difference_in_changes_between_members_as_percent_of_their_mean_size": 4.6}, "RPBE against r²SCAN+rVV10": {"on_each_member's_sign": {"agree": 4, "disagree": 0}, "on_each_pair's_order": {"agree": 6, "disagree": 0}, "mean_difference": -0.363, "mean_absolute_difference_as_percent_of_the_mean_size": 13.5, "mean_absolute_difference_in_changes_between_members_as_percent_of_their_mean_size": 16.0}}}]}